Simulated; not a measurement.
{"formula": "MgZn4O5", "space_group": "P3m1", "property": "point defect", "of": {"defect": "F on O's site", "site": ["O", "1b", "1/3", "2/3", 0.2214]}, "method": {"name": "HSE06 supercell at one k-point, with the atoms held where r²SCAN left them after a search in PBEsol, and corrected for its size", "program": "VASP 6.6.1, with our DFT code for the band gap and the permittivities, and pydefect 0.10.1 for the correction"}, "notes": ["Only the nearest neighbours are listed, so longer bonds may be left out.", "The remaining notes are on the crystal's structure and ground state.", "The gap of an oxide of Zn, Cd, In or tetravalent Sn in r²SCAN is often half the real one."], "caution": "Some of these results are doubtful; see the notes after them.", "values": {"host_band_gap_eV": 2.73, "stable_charges": [1, 0], "transition_levels": [{"charges": "+1/0", "above_valence_band_eV": 2.67, "below_conduction_band_eV": 0.05, "kind": "shallow donor"}]}, "structure": {"cell": {"a": 3.245, "c": 25.895}, "sites": [["Mg", "1a", 0, 0, 0], ["Mg", "1a", 0, 0, 0.1993], ["Zn", "1a", 0, 0, 0.3981], ["Zn", "1a", 0, 0, 0.5985], ["Zn", "1a", 0, 0, 0.799], ["Zn", "1b", "1/3", "2/3", 0.0984], ["Zn", "1b", "1/3", "2/3", 0.2978], ["Zn", "1b", "1/3", "2/3", 0.4983], ["Zn", "1b", "1/3", "2/3", 0.6988], ["Zn", "1b", "1/3", "2/3", 0.8992], ["O", "1a", 0, 0, 0.1229], ["O", "1a", 0, 0, 0.3215], ["O", "1a", 0, 0, 0.522], ["O", "1a", 0, 0, 0.7224], ["O", "1a", 0, 0, 0.9235], ["O", "1b", "1/3", "2/3", 0.0221], ["O", "1b", "1/3", "2/3", 0.2214], ["O", "1b", "1/3", "2/3", 0.4218], ["O", "1b", "1/3", "2/3", 0.6222], ["O", "1b", "1/3", "2/3", 0.8227]], "relaxed_in": "r²SCAN", "starting_structure": "a calculated one from the Materials Project"}, "ground_state": {"method": "r²SCAN", "program": "our DFT code", "energy_above_hull_meV_per_atom": 22, "magnetic_order": "none"}, "notes_on_the_results": {"notes": ["Charges from +1 to −1 were calculated, in a supercell of 180 atoms whose images lie 9.7 Å apart. There, at one mean-value k-point, away from Γ, VASP relaxed twelve defect structures with PBEsol, and then, with r²SCAN, the best at each charge that the defect held. A relaxation stops, often at its first step in the second functional, once it is predicted to gain under 4 meV more in the first or 8 meV in the second, and that gain is counted. One that runs out of steps may have up to 50 meV left. The size correction (after Kumagai and Oba) uses a static permittivity of 8.1 to 8.7 by axis. Of three sites it is on the one that is lowest at a charge of +1, by 0.02 and 0.08 eV in PBEsol. Its other charges were started only there, and on another site its levels may differ. Of the ten sites that O has, only three were calculated.", "VASP then ran HSE06 on two of the defect's structures and on the perfect cell, with the atoms held. Those are the states that were stable in r²SCAN or might become so, and the hybrid hasn't tested any other charge. The valence-band top is the perfect cell's highest level, moved by r²SCAN's step from its k-point to the true top, and the gap of 2.7 eV is HSE06's by our DFT code.", "As the Fermi level rises through the gap, the defect's charge goes from +1 to 0. (+1/0) is shallow: no deeper state of its electron was found, and a hydrogen-like model with a calculated band mass of 0.27 free-electron masses binds it by roughly 0.054 eV. No negative state was found to be stable in the gap.", "Counting from the valence-band top, the study from r²SCAN's energies, in the same gap, has (+1/0) shallow, about 0.054 eV from the conduction-band bottom by a hydrogen-like model.", "At a charge of +1, it has 3 Mg at 2.02 Å, where O had 3 Mg at 1.96 Å and 1 Zn at 1.98 Å (of which 1 Zn is now 2.55 Å away).", "In HSE06 some of the charge is in a band at a charge of 0, so that state is left out.", "At a charge of −1 the extra electrons spread widely from each of the search's usual starting structures that settled in PBEsol, whose conduction band lies too low. So four distorted starting structures were relaxed again at a k-point where that band lies 0.96 eV higher. None gave a settled structure with those electrons localised in the gap. A DX centre isn't ruled out.", "These further numbers aren't settled. A state at a charge of 0 isn't counted, since some of the charge is in a band. If it is counted, then by HSE06's own states, at +1 and 0, (+1/0) lies 0.45 eV inside the conduction band. The energy of so spread an electron depends on the cell. At its one k-point, the perfect crystal's lowest empty level lies 0.63 eV above the conduction-band bottom, and the electron gains up to 0.06 eV by exchange with itself.", "A shallow level's depth isn't the hybrid's own, since the model takes its mass and permittivity from the study in r²SCAN. HSE06 often makes so wide a gap too narrow, by a few tenths of an eV or, in the widest, by over 2 eV, so levels may lie further from one edge or both than is given, and one just inside the true gap may be missed."], "on_the_method": {"known_error": "Twenty donors' levels were 0.13 eV from measured ones on average, but the eight deeper than 0.1 eV were 0.3 off and the worst 1.2."}}, "run_times": {"this_property": ["Our DFT code, r²SCAN single point (20 atoms, 49 k-points): 9 s on 4 vCPUs (AMD EPYC).", "Our DFT code, HSE06 single point (20 atoms, 144 k-points): 2.2 min on 16 vCPUs (AMD EPYC).", "Our DFT code, r²SCAN single point with band energies (20 atoms, 144 k-points, bands at 4 k-points): 19 s on 4 vCPUs (AMD EPYC).", "Our DFT code, r²SCAN DFPT Γ-point phonons, permittivity and Born charges with their ground state (20 atoms, 144 k-points, further k-points of its own for the field's response): 92 s on 16 vCPUs (AMD EPYC).", "pydefect, finite-size charge corrections, 12 runs: 2 to 4 s each on 4 vCPUs, summing to 37 s.", "Its runs, timed or not, include those on the perfect crystal, and the semilocal search for the defect's structures."]}}